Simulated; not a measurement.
{"formula": "Zr3Co2PtAl3", "space_group": "P-62m", "property": "Bader charges", "method": {"name": "r²SCAN, with Bader's analysis of the density", "program": "our DFT code", "known_error": "In our tests on over 100 crystals, our DFT code's and VASP's mean charges of an element differed by 0.01 e in the median, and by about 0.3 e at most, in perchlorates, where our DFT code's match a calculation with all the electrons."}, "notes": ["A Bader charge is not an oxidation state: in a salt it's usually smaller, and in an alloy it also counts how the atoms share the space.", "Our own script averages the atoms' charges, and gives any maximum of the density on a bond between two like atoms of a non-metal or metalloid to those atoms.", "Electrons between the atoms, as in an electride, count as an atom's unless the density has a maximum there.", "The values leave out spin–orbit coupling.", "The remaining notes are on the crystal's structure and ground state.", "r²SCAN puts the magnetic metals Cr, Fe and Co too low in energy beside many of their compounds, so one that has been made can seem unstable, most of all where that element is among its competing phases.", "r²SCAN can give a metal moments that are too large, or that the real one lacks, and can choose the wrong order."], "values": {"mean_charges_e": {"Zr": 1.47, "Co": -1.96, "Pt": -3.51, "Al": 1.01}, "mean_basin_volumes_Å3": {"Zr": 14.5, "Co": 21.2, "Pt": 30.6, "Al": 10.8}}, "structure": {"cell": {"a": 7.068, "c": 3.441}, "sites": [["Zr", "3f", 0.4091, 0, 0], ["Co", "2d", "1/3", "2/3", 0.5], ["Pt", "1a", 0, 0, 0], ["Al", "3g", 0.7352, 0, 0.5]], "relaxed_in": "r²SCAN", "starting_structure": "a calculated one from the Open Quantum Materials Database"}, "ground_state": {"method": "r²SCAN", "program": "our DFT code", "energy_above_hull_meV_per_atom": 19, "magnetic_order": "antiferromagnetic"}, "run_times": {"this_property": ["Our DFT code, r²SCAN single point with Bader charges (9 atoms, 686 k-points, spin-polarised): 55 s on 16 vCPUs (AMD EPYC)."]}}